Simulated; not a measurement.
{"material": "amorphous SiO₂/largely crystalline HfO₂ with an oxide layer of 75% Lu and 25% Gd", "family": "dipole layers between amorphous silica and largely crystalline hafnia", "design": {"dopant": "Lu", "codopant": "Gd", "share": 25}, "added_cations_1e14_per_cm2": {"Gd": 1.81, "Lu": 5.44}, "method": "Learned potentials made this structure. NEP89 quenched the two films, and PET-MAD relaxed them, and then, with every mass set to 25 u, melted the middle of the stack at 5000 K, held it at 3200 K for 4.5 ps, cooled it to 1400 K in 9 ps and then to 100 K, and relaxed it. r²SCAN in VASP at 420 eV (PAW, Γ point, dipole correction) then relaxed it for up to 12 steps, towards 0.12 eV/Å. Atoms tagged 0 stayed where the potentials put them, and those tagged 2 moved as one body. A threshold shift is the vacuum step of a blank, which is the same stack with a layer of HfO₂, less this stack's. The learned potential is poor for open 4f shells, so it melted Y in place of Gd, and only the DFT relaxation tells the two apart. There Gd is trivalent, with its 4f electrons held in the core, so their levels are left out of the gap. Our DFT code has no PAW file of Eu, Gd or Yb with 4f in the core, so VASP calculated these cells. The undoped ones are our DFT code's.", "check_against_measurements": "This method missed its check: for six elements, differences between mean shifts were 0.32 V off, where 0.25 was allowed and predicting no change gives 0.44. That supports a large change's direction, and not its size. The other quantities are unchecked. Measured with Gd alone, in other stacks: about −0.35 V from a cap of unknown dose, though +0.11 V without the gate's silicon overlayer (Caraveo-Frescas et al., Applied Physics Letters, 2012). No measured shift was compared for Lu.", "limits": "There is no silicon channel, gate metal or fixed charge, and the layer was put at the interface by hand. The potentials have no explicit long-range electrostatics. PET-MAD's energies favour large dipoles more than r²SCAN's do, so it probably exaggerates differences between layers. The slab's free faces can set its gap. The melt's height is fixed by an assumed volume for each oxide, which the added thickness mostly repeats.", "note": "This is one small glass. Its step scatters from glass to glass by 0.6 to 1.2 V, depending on the layer, so only the mean of many is a prediction. A state's shares are of its weight inside VASP's PAW spheres, and another division would give other shares.", "zero_of_the_shifts": "The blank only adds HfO₂ to HfO₂, which should shift nothing, yet its vacuum step lies 0.26 ± 0.05 V from that of the stack with no layer, for an unknown cause. So the zero of these shifts is unsure by about that much, and those from the blank were mostly more negative than the measured ones.", "threshold_shift_of_all_cells_V": {"mean": -0.373, "standard_error": 0.072, "cells": 128, "mean_from_the_stack_with_no_layer": -0.108}, "r2SCAN": {"vacuum_step_hafnia_less_silica_eV": -1.944, "slab_gap_eV": 3.529, "highest_filled_state_shares": {"O": 0.97, "Si": 0.01, "Hf": 0.0, "Lu": 0.01, "Gd": 0.01}, "lowest_empty_state_shares": {"O": 0.15, "Si": 0.0, "Hf": 0.85, "Lu": 0.0, "Gd": 0.0}, "threshold_shift_V": 0.53, "largest_force_left_eV_per_angstrom": 0.26, "dopants": {"Gd": {"effective_coordination_number": 4.91, "oxygen_bond_angstrom": 2.288, "share_of_its_oxygens_on_Si": 0.64, "share_of_its_oxygens_on_Hf": 0.36}, "Lu": {"effective_coordination_number": 5.45, "oxygen_bond_angstrom": 2.202, "share_of_its_oxygens_on_Si": 0.43, "share_of_its_oxygens_on_Hf": 0.7}}, "Si_O_Si_bridges": 40, "oxygens_on_one_Si": 16, "O_O_bonds": 0}, "structure_from_the_learned_potentials": {"cell_angstrom": [10.5, 10.5, 29.0], "elements": "O O O O O Si Si O Si Si Si O Si Si O O O Si O Si Si O O Si Si Si O O O O O Si O O O O O O O O Si O O O Si O O O O O O O O Si O O O Si Si O Si Si Si O Si O Si O O O O O Hf O O O Hf O Hf O O O O O O O Hf O O O Hf Hf O O O O Hf O O O O O O Hf Hf O Hf O Hf O O Hf O O Hf Hf O O Hf O Hf O Hf O Hf O Hf O O Hf O Hf O O Hf O O O O O O O Hf Hf O Lu O Lu Gd O Lu O O Lu O O O O O Gd O Lu O Lu", "tags": "10101100000011110010110100110001001100111010000101011100101101001011011021122222121211221221222121211111111222211122211221121112221212122121121111111111111111111111", "positions_angstrom": [[0.702, 7.921, 11.347], [6.463, 9.793, 5.219], [2.364, 6.635, 12.895], [7.145, 3.904, 5.6], [7.012, 10.027, 11.997], [9.45, 0.675, 9.02], [5.062, 9.721, 6.057], [4.737, 3.018, 6.143], [2.286, 0.317, 6.137], [1.471, 7.931, 7.406], [6.609, 5.971, 8.492], [3.157, 4.156, 7.873], [3.387, 0.019, 11.714], [1.235, 6.405, 11.681], [1.393, 8.199, 8.978], [5.438, 1.287, 14.203], [5.326, 6.929, 8.118], [5.747, 4.28, 6.335], [2.968, 0.275, 13.237], [3.699, 2.698, 7.333], [0.965, 9.092, 10.252], [5.89, 3.261, 10.479], [3.79, 0.089, 5.501], [5.054, 2.673, 14.885], [8.681, 3.822, 6.168], [6.807, 9.943, 8.486], [10.123, 9.935, 9.818], [4.192, 1.316, 11.107], [4.597, 8.189, 5.947], [6.177, 4.528, 7.886], [0.676, 4.201, 8.512], [4.451, 2.528, 10.103], [8.748, 3.639, 7.788], [8.982, 10.395, 5.28], [0.041, 5.544, 12.301], [6.729, 5.724, 10.063], [1.889, 9.407, 6.848], [8.011, 6.479, 7.772], [10.011, 2.057, 9.658], [7.8, 0.642, 9.04], [2.191, 4.427, 9.252], [4.516, 2.015, 8.552], [3.834, 2.398, 15.988], [9.978, 0.842, 7.496], [9.97, 1.032, 5.88], [5.452, 10.163, 7.596], [8.366, 7.775, 5.457], [3.099, 3.475, 10.254], [2.732, 6.909, 7.153], [2.086, 10.143, 10.765], [0.962, 0.732, 5.273], [8.735, 2.751, 16.55], [4.506, 4.0, 14.137], [2.564, 7.143, 14.46], [9.45, 2.54, 5.521], [2.49, 1.681, 7.01], [4.446, 9.309, 11.53], [7.912, 9.303, 5.798], [6.028, 8.931, 11.343], [6.403, 8.986, 9.727], [9.066, 6.73, 6.512], [7.162, 4.284, 10.71], [4.341, 6.862, 6.808], [4.889, 5.607, 5.903], [9.53, 2.061, 15.274], [9.337, 5.275, 5.83], [9.727, 3.539, 9.062], [6.136, 7.504, 12.094], [0.046, 7.358, 6.842], [1.92, 5.682, 10.316], [8.71, 4.088, 10.232], [7.828, 9.237, 7.432], [9.587, 9.388, 22.241], [9.792, 4.436, 18.195], [1.498, 2.362, 19.571], [0.2, 0.639, 21.962], [6.918, 7.638, 23.332], [5.767, 2.388, 23.771], [4.328, 2.386, 22.252], [2.959, 9.38, 23.714], [9.426, 9.196, 20.014], [0.515, 5.889, 23.777], [9.075, 2.793, 13.918], [5.768, 5.892, 23.771], [7.706, 6.096, 18.01], [5.502, 5.632, 16.682], [6.919, 4.139, 23.337], [2.958, 5.883, 23.725], [1.504, 7.32, 18.421], [0.2, 4.137, 21.965], [9.584, 2.389, 22.244], [3.034, 7.734, 19.68], [2.922, 0.637, 21.766], [5.447, 4.136, 21.955], [2.959, 2.379, 23.73], [7.347, 8.962, 14.883], [9.586, 5.889, 22.24], [4.044, 2.39, 20.084], [0.515, 2.386, 23.781], [7.238, 4.522, 12.3], [4.023, 0.607, 18.117], [4.171, 4.13, 18.176], [1.701, 9.329, 20.051], [0.383, 5.882, 17.08], [7.641, 4.646, 16.448], [6.767, 3.838, 18.496], [8.631, 9.356, 16.35], [5.449, 7.635, 21.946], [4.33, 5.885, 22.251], [2.925, 7.624, 21.766], [8.206, 2.392, 23.709], [7.897, 7.518, 19.632], [6.253, 3.115, 15.923], [9.381, 6.112, 20.159], [1.667, 7.634, 23.35], [1.666, 4.134, 23.357], [8.175, 4.138, 21.752], [4.173, 6.777, 14.699], [5.497, 5.625, 18.686], [8.175, 0.643, 21.752], [6.916, 0.639, 23.335], [4.813, 9.408, 16.345], [2.693, 0.641, 19.603], [8.206, 9.389, 23.702], [8.361, 4.407, 19.603], [4.714, 7.564, 18.435], [5.42, 9.6, 18.344], [2.923, 4.126, 21.773], [0.516, 9.386, 23.778], [4.332, 9.385, 22.243], [6.857, 9.277, 19.94], [1.668, 0.634, 23.353], [1.782, 4.512, 17.742], [0.203, 7.639, 21.956], [2.757, 3.921, 19.599], [5.767, 9.388, 23.764], [8.207, 5.892, 23.704], [9.316, 0.114, 17.916], [8.177, 7.636, 21.749], [9.019, 2.343, 19.897], [4.154, 9.461, 20.07], [5.445, 0.638, 21.95], [8.14, 0.41, 19.609], [0.398, 9.166, 18.536], [9.995, 8.019, 16.99], [9.026, 4.868, 13.519], [7.192, 8.607, 17.532], [7.231, 0.32, 13.789], [3.108, 0.055, 15.324], [6.65, 0.805, 18.382], [0.068, 2.331, 17.875], [1.834, 6.042, 15.526], [9.53, 5.302, 15.695], [5.297, 2.335, 17.812], [3.771, 5.808, 20.077], [8.982, 0.488, 15.119], [0.557, 2.012, 15.806], [7.158, 5.713, 14.723], [1.417, 0.255, 17.956], [5.561, 5.746, 13.096], [6.714, 5.983, 20.255], [3.513, 4.718, 16.096], [2.192, 8.607, 14.947], [5.872, 7.648, 15.826]]}, "structure_after_r2SCAN": {"cell_angstrom": [10.5, 10.5, 29.0], "elements": "O O O O O Si Si O Si Si Si O Si Si O O O Si O Si Si O O Si Si Si O O O O O Si O O O O O O O O Si O O O Si O O O O O O O O Si O O O Si Si O Si Si Si O Si O Si O O O O O Hf O O O Hf O Hf O O O O O O O Hf O O O Hf Hf O O O O Hf O O O O O O Hf Hf O Hf O Hf O O Hf O O Hf Hf O O Hf O Hf O Hf O Hf O Hf O O Hf O Hf O O Hf O O O O O O O Hf Hf O Lu O Lu Gd O Lu O O Lu O O O O O Gd O Lu O Lu", "tags": "10101100000011110010110100110001001100111010000101011100101101001011011021122222121211221221222121211111111222211122211221121112221212122121121111111111111111111111", "positions_angstrom": [[0.681, 7.931, 11.312], [6.463, 9.793, 5.219], [2.53, 6.655, 12.63], [7.145, 3.904, 5.6], [7.15, 10.205, 11.754], [9.442, 0.685, 9.017], [5.062, 9.721, 6.057], [4.737, 3.018, 6.143], [2.286, 0.317, 6.137], [1.471, 7.931, 7.406], [6.609, 5.971, 8.492], [3.157, 4.156, 7.873], [3.422, 0.056, 11.744], [1.322, 6.437, 11.515], [1.39, 8.25, 8.967], [5.902, 1.518, 13.699], [5.326, 6.929, 8.118], [5.747, 4.28, 6.335], [3.038, 0.38, 13.251], [3.699, 2.698, 7.333], [0.975, 9.128, 10.253], [5.879, 3.256, 10.414], [3.79, 0.089, 5.501], [5.258, 2.712, 14.507], [8.681, 3.822, 6.168], [6.807, 9.943, 8.486], [10.131, 9.975, 9.844], [4.168, 1.342, 11.078], [4.597, 8.189, 5.947], [6.177, 4.528, 7.886], [0.676, 4.201, 8.512], [4.426, 2.538, 10.087], [8.748, 3.639, 7.788], [8.982, 10.395, 5.28], [0.187, 5.488, 12.104], [6.674, 5.708, 10.087], [1.889, 9.407, 6.848], [8.011, 6.479, 7.772], [9.992, 2.07, 9.666], [7.793, 0.655, 9.023], [2.203, 4.445, 9.208], [4.516, 2.015, 8.552], [4.12, 2.306, 15.643], [9.978, 0.842, 7.496], [9.97, 1.032, 5.88], [5.452, 10.163, 7.596], [8.366, 7.775, 5.457], [3.095, 3.515, 10.246], [2.732, 6.909, 7.153], [2.114, 10.125, 10.818], [0.962, 0.732, 5.273], [8.883, 2.795, 16.208], [4.586, 4.038, 13.842], [2.716, 7.126, 14.207], [9.45, 2.54, 5.521], [2.49, 1.681, 7.01], [4.524, 9.377, 11.558], [7.912, 9.303, 5.798], [6.115, 9.056, 11.336], [6.401, 8.954, 9.703], [9.066, 6.73, 6.512], [7.18, 4.221, 10.628], [4.341, 6.862, 6.808], [4.889, 5.607, 5.903], [9.767, 2.128, 14.987], [9.337, 5.275, 5.83], [9.748, 3.542, 9.038], [6.277, 7.7, 12.217], [0.046, 7.358, 6.842], [1.999, 5.79, 10.129], [8.736, 4.149, 10.173], [7.828, 9.237, 7.432], [9.802, 9.374, 21.82], [10.138, 4.362, 17.896], [1.774, 2.318, 19.074], [0.415, 0.624, 21.541], [7.134, 7.624, 22.911], [5.982, 2.374, 23.351], [4.543, 2.372, 21.831], [3.174, 9.366, 23.293], [9.656, 9.182, 19.628], [0.73, 5.874, 23.356], [9.209, 2.71, 13.574], [5.983, 5.877, 23.351], [8.105, 6.047, 17.647], [5.791, 5.798, 16.349], [7.134, 4.125, 22.916], [3.173, 5.869, 23.304], [1.688, 7.321, 18.056], [0.416, 4.122, 21.544], [9.8, 2.374, 21.823], [3.232, 7.724, 19.288], [3.137, 0.622, 21.346], [5.663, 4.122, 21.535], [3.174, 2.365, 23.31], [7.61, 9.185, 14.506], [9.801, 5.874, 21.819], [4.282, 2.365, 19.671], [0.731, 2.372, 23.36], [7.295, 4.388, 12.214], [4.285, 0.578, 17.703], [4.448, 4.119, 17.779], [1.923, 9.355, 19.642], [0.579, 5.853, 16.747], [7.784, 4.729, 16.071], [6.988, 3.876, 18.118], [8.85, 9.386, 15.993], [5.664, 7.62, 21.525], [4.545, 5.87, 21.83], [3.14, 7.61, 21.345], [8.421, 2.378, 23.288], [8.177, 7.493, 19.203], [6.381, 3.274, 15.589], [9.638, 6.093, 19.768], [1.882, 7.62, 22.93], [1.881, 4.119, 22.936], [8.39, 4.124, 21.332], [4.32, 6.729, 14.426], [5.703, 5.648, 18.316], [8.39, 0.628, 21.331], [7.131, 0.625, 22.914], [5.026, 9.327, 15.98], [2.96, 0.621, 19.179], [8.422, 9.375, 23.281], [8.607, 4.402, 19.187], [4.884, 7.561, 18.123], [5.655, 9.531, 17.92], [3.138, 4.112, 21.352], [0.732, 9.372, 23.358], [4.547, 9.37, 21.822], [7.103, 9.231, 19.493], [1.883, 0.62, 22.932], [2.1, 4.647, 17.429], [0.418, 7.625, 21.536], [2.994, 3.923, 19.164], [5.983, 9.374, 23.344], [8.422, 5.878, 23.283], [9.581, 0.12, 17.585], [8.392, 7.622, 21.329], [9.236, 2.31, 19.496], [4.376, 9.462, 19.675], [5.661, 0.624, 21.529], [8.34, 0.37, 19.212], [0.632, 9.142, 18.137], [10.179, 8.005, 16.636], [9.139, 4.838, 13.251], [7.395, 8.52, 17.093], [7.705, 0.627, 13.408], [3.151, 0.058, 15.368], [6.896, 0.759, 17.939], [0.198, 2.298, 17.58], [2.007, 5.983, 15.209], [9.718, 5.255, 15.35], [5.56, 2.326, 17.428], [3.989, 5.786, 19.69], [9.364, 0.521, 14.879], [0.782, 2.201, 15.539], [7.353, 5.824, 14.356], [1.73, 0.136, 17.443], [5.589, 5.739, 12.689], [6.961, 6.009, 19.831], [3.77, 4.782, 15.764], [2.341, 8.566, 14.729], [6.156, 7.73, 15.193]]}, "run_times": ["melt and quench of 2 cells with the learned potential PET-MAD, 64 runs (164 atoms): 4,223 to 5,994 s each on 4 vCPUs (AMD EPYC).", "r²SCAN relaxation in VASP, 128 runs (164 atoms): 2,207 to 19,687 s each on 16 vCPUs (AMD EPYC, Intel Xeon).", "HSE06 single point in VASP, 4 runs (164 atoms): 1,446 to 2,193 s each on 16 vCPUs (AMD EPYC)."]}